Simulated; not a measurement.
{"formula": "Sc3Rh2Au", "space_group": "P4/mmm", "property": "relaxed structure and formation energy", "method": {"name": "r²SCAN", "program": "dft", "known_error": "On alloys and other crystals with few anions or none in our tests, it missed measured formation enthalpies by 0.05 eV per atom and volumes by 1.5% on average. Its competing phases and elements may have used any of our builds. Put on one zero, their energies agreed within 0.13 meV per atom in nine of ten, but about one magnetic run in fifty ended in another state."}, "notes": ["A learned potential took the relaxation's first steps, and DFT finished it. No distortion of lower symmetry was looked for, except any that an order of spins or orbitals brings, so the crystal may be unstable against one.", "The values with spin–orbit coupling rest on a further run, with no atom moved. All the others leave it out.", "The hull is built from a list of measured and predicted phases of these elements, in the same method. Most of those were relaxed by a learned potential and then loosely by DFT, which in a few left the potential's cell as it was.", "In our tests the cohesive energies of 22 transition metals missed by 0.4 eV per atom on average, and a compound carries its elements' errors in proportion.", "The states at the Fermi level are averaged over about 0.1 eV.", "A label such as Sc1 counts that element's sites, in the structure's order.", "The formation energy is relative to hcp Sc (ferromagnetic in r²SCAN, unlike the real metal; the moments lower that metal by about 40 meV per Sc atom), fcc Rh and fcc Au.", "Our list of phases has no other structure of this formula, so none was compared."], "structure": {"cell": {"a": 3.208, "c": 10.21}, "sites": [["Sc", "1a", 0, 0, 0], ["Sc", "2g", 0, 0, 0.3187], ["Rh", "2h", 0.5, 0.5, 0.1611], ["Au", "1d", 0.5, 0.5, 0.5]], "relaxed_in": "r²SCAN", "before_relaxation": {"source": "a calculated one from the Alexandria database", "space_group": "P4/mmm", "cell": {"a": 3.207, "c": 10.402}, "sites": [["Sc", "1a", 0, 0, 0], ["Sc", "2g", 0, 0, 0.3164], ["Rh", "2h", 0.5, 0.5, 0.1606], ["Au", "1d", 0.5, 0.5, 0.5]]}}, "values": {"formation_energy_eV_per_atom": -0.983, "energy_above_hull_meV_per_atom": 20, "cohesive_energy_eV_per_atom": 5.38, "band_gap_eV": 0.0, "states_at_fermi_level_per_eV_per_atom": 0.44, "unenhanced_sommerfeld_coefficient_mJ_per_K2_per_mol_of_atoms": 1.04, "density_g_per_cm3": 8.5, "volume_Å3_per_atom": 17.51, "magnetic_order": "none", "formation_energy_with_spin_orbit_eV_per_atom": -0.991, "band_gap_with_spin_orbit_eV": 0.0, "states_at_fermi_level_with_spin_orbit_per_eV_per_atom": 0.41, "dimensions_of_bonding": 3, "is_polar": false, "nearest_neighbours_Å": {"Sc–Rh": 2.78, "Sc–Au": 2.93}, "neighbours": {"Sc1": "8 Rh at 2.80 Å and 6 Sc (4 at 3.21 and 2 at 3.25 Å)", "Sc2": "4 Rh at 2.78 Å, 4 Au at 2.93 Å and 5 Sc (4 at 3.21 and 1 at 3.25 Å)", "Rh": "8 Sc (4 at 2.78 and 4 at 2.80 Å) and 5 Rh (4 at 3.21 and 1 at 3.29 Å)", "Au": "8 Sc at 2.93 Å and 4 Au at 3.21 Å"}, "shortest_distances_of_other_pairs_Å": {"Rh–Au": 3.46}, "lowest_mixture_of_other_formulas": [{"formula": "ScRh", "space_group": "Pm-3m", "share_of_atoms": 0.667, "formation_energy_eV_per_atom": -1.075, "structure_is_from": "the Materials Project"}, {"formula": "ScAu", "space_group": "Cmcm", "share_of_atoms": 0.333, "formation_energy_eV_per_atom": -0.86, "structure_is_by_analogy": true}], "energy_above_that_mixture_meV_per_atom": 20}, "notes_on_the_results": {"notes": ["The ScAu in the mixture lies 5 meV per atom below a measured form, which is in space group Pm-3m (COD 1510291).", "The relaxed crystal is itself among the listed phases, one from Alexandria.", "No lower state came from starting with parallel or opposed spins."]}, "run_times": {"relaxation_and_ground_state": ["The learned potential PET-MAD, first guess at the structure, which DFT may not use (6 atoms): 11 s on 4 vCPUs (AMD EPYC).", "r²SCAN single point, 11 runs: from 6 s (6 atoms, 288 k-points, light settings) to 28 s (12 atoms, 144 k-points, spin-polarised, light settings) on 4 vCPUs (AMD EPYC), summing to 2.9 min.", "r²SCAN relaxation (6 atoms, 384 k-points, 6 steps): 19 s on 4 vCPUs (AMD EPYC).", "r²SCAN relaxation (6 atoms, 864 k-points, 6 steps): 10 s on 16 vCPUs (AMD EPYC).", "r²SCAN single point with band energies (6 atoms, 432 k-points, bands at 207 k-points): 23 s on 4 vCPUs (AMD EPYC).", "r²SCAN single point with density of states (6 atoms, 243 k-points, 1,944-point k-mesh for the density of states): 10 s on 4 vCPUs (AMD EPYC).", "r²SCAN+SOC single point with density of states (6 atoms, 243 k-points, 1,944-point k-mesh for the density of states): 14 s on 16 vCPUs (AMD EPYC).", "Together these used 22 vCPU-minutes."]}}